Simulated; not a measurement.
{"formula": "Sr3Ga2TaO9", "space_group": "P-3m1", "property": "band gap", "method": {"name": "HSE06, without phonons or spin–orbit coupling", "program": "dft", "known_error": "In our tests HSE06 left no gap in two magnets that are measured to have one of about 1 eV or more."}, "notes": ["The calculation keeps the crystal's symmetry, so it could miss a gap that needs orbitals or charges to order, or atoms to pair.", "The remaining notes are on the crystal's structure and ground state.", "r²SCAN can give a metal moments that are too large, or that the real one lacks, and can choose the wrong order."], "caution": "The crystal's structure or ground state is in some doubt; see the notes after the results.", "values": {"band_gap_eV": 0.0, "sizes_of_the_largest_moments_within_atomic_spheres_μB": {"O": 0.31}}, "structure": {"cell": {"a": 5.543, "c": 6.869}, "sites": [["Sr", "1a", 0, 0, 0], ["Sr", "2d", "1/3", "2/3", 0.3215], ["Ga", "2d", "1/3", "2/3", 0.8322], ["Ta", "1b", 0, 0, 0.5], ["O", "3e", 0.5, 0, 0], ["O", "6i", 0.1669, 0.8331, 0.6666]], "relaxed_in": "r²SCAN", "starting_structure": "a calculated one from the Alexandria database"}, "ground_state": {"method": "r²SCAN", "program": "dft", "energy_above_hull_meV_per_atom": 57, "band_gap_eV": 0.0, "band_gap_with_spin_orbit_eV": 0.0, "magnetic_order": "antiferromagnetic", "kind_of_order_is_decided_in_this_method": false}, "notes_on_the_results": {"notes": ["The remaining notes are on the crystal's structure and ground state.", "The magnetic order is undecided, since the lowest states are too close to rank with confidence.", "The ground state's Fermi level lies about 0.2 eV below a gap of about 4.4 eV, with 2 holes between them for every 30 atoms. The crystal's carriers and moments are those of holes in its anions' p bands. A functional without exact exchange spreads such holes too far, and so can a hybrid on the same symmetric structure. A real crystal would probably trap them, on single anions or in bonds between two, and not be a magnetic metal."]}, "run_times": {"this_property": ["HSE06 single point with band energies (30 atoms, 50 k-points, bands at 3 k-points, spin-polarised): 2.6 min on 16 vCPUs (AMD EPYC).", "PBEsol+U single point (30 atoms, 9 k-points, spin-polarised): 9 s on 4 vCPUs (AMD EPYC).", "HSE06 single point (30 atoms, 50 k-points, spin-polarised): 88 s on 16 vCPUs (AMD EPYC).", "Together these used 65 vCPU-minutes."]}}